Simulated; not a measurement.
{"formula": "CdIn4As4Se", "space_group": "R3m", "property": "Seebeck coefficient against doping and temperature", "of": {"carriers": "electrons"}, "method": {"name": "Boltzmann equation at a constant relaxation time, on r²SCAN's bands with spin–orbit coupling and without rVV10", "program": "The DFT code and BoltzTraP2 26.3.1", "known_error": "In our tests on six undoped semimetals at 300 K, it had the wrong sign in four, and missed the measured coefficients by 9 to 177 μV/K. In later tests with the DFT code on ScAs and WSi₂, whose bands overlap by over 1 eV, it had the right signs, and missed their small coefficients by up to 7 μV/K. In our tests on 18 doped crystals with gaps under 1 eV in r²SCAN, it missed 76 measured coefficients by 24 μV/K in the median, and nine in ten by under 100. Our checks add no k-points between the lines that a note describes, so a value can occasionally be off by several times what they show, above all where many bands cross near an edge, as in a supercell."}, "notes": ["The undoped values hang on the gap, and the coefficient above all on the assumption that electrons and holes have the same relaxation time.", "Each mass is that of one parabolic band with as many electrons and the same conductivity or Seebeck coefficient. Those are of the electrons alone, and count the undoped crystal's own among them.", "The values without an axis are for grains of all orientations side by side.", "While one sign of carrier conducts, the coefficient depends on how the relaxation time changes with energy, and not on its length. The second set of values has scattering in proportion to the density of states, which in doped crystals missed measurements by more, nearly always falling short, and sometimes had the wrong sign.", "Doping only moves the Fermi level in the static crystal's bands, which is crude at 10²¹ per cm³. Phonon drag and polarons are left out, and whether the crystal can be so doped or so heated isn't calculated."], "caution": "Some of these results are doubtful; see the notes after them.", "structure": {"cell": {"a": 4.299, "c": 52.852}, "sites": [["Cd", "3a", 0, 0, 0], ["In", "3a", 0, 0, 0.1983], ["In", "3a", 0, 0, 0.3986], ["In", "3a", 0, 0, 0.5978], ["In", "3a", 0, 0, 0.7984], ["As", "3a", 0, 0, 0.049], ["As", "3a", 0, 0, 0.2484], ["As", "3a", 0, 0, 0.4488], ["As", "3a", 0, 0, 0.8486], ["Se", "3a", 0, 0, 0.6474]], "relaxed_in": "r²SCAN+rVV10", "starting_structure": "a calculated one, made by putting other elements into a structure from the Materials Project or the Crystallography Open Database and relaxing it with the learned potential PET-OMat"}, "values": {"net_doping_per_cm3": [1e+18, 1e+19, 1e+20, 1e+21], "seebeck_coefficient_microvolt_per_K": {"300 K": [-83, -35, null, null], "600 K": [-112, -69, null, null], "900 K": [-105, -98, null, null]}, "seebeck_coefficient_with_scattering_by_density_of_states_microvolt_per_K": {"300 K": [-16, 0, null, null], "600 K": [-42, -3, null, null], "900 K": [-42, -12, null, null]}, "seebeck_coefficient_by_axis_microvolt_per_K": {"a": {"300 K": [-80, -34, null, null], "600 K": [-102, -68, null, null], "900 K": [-92, -96, null, null]}, "c": {"300 K": [-91, -36, null, null], "600 K": [-138, -71, null, null], "900 K": [-139, -102, null, null]}}, "conductivity_over_relaxation_time_1e18_per_ohm_m_s": {"300 K": [0.68, 3.5, null, null], "600 K": [0.9, 3.4, null, null], "900 K": [1.6, 3.3, null, null]}, "conductivity_over_relaxation_time_by_axis_1e18_per_ohm_m_s": {"a": {"300 K": [0.75, 3.7, null, null], "600 K": [0.99, 3.6, null, null], "900 K": [1.7, 3.5, null, null]}, "c": {"300 K": [0.55, 3.1, null, null], "600 K": [0.74, 3.0, null, null], "900 K": [1.3, 2.9, null, null]}}, "undoped_seebeck_coefficient_microvolt_per_K": {"300 K": -112, "600 K": -104, "900 K": -100}, "undoped_seebeck_coefficient_with_scattering_by_density_of_states_microvolt_per_K": {"300 K": -90, "600 K": -56, "900 K": -47}, "undoped_seebeck_coefficient_by_axis_microvolt_per_K": {"a": {"300 K": -95, "600 K": -87, "900 K": -84}, "c": {"300 K": null, "600 K": -153, "900 K": -142}}, "undoped_conductivity_over_relaxation_time_1e18_per_ohm_m_s": {"300 K": 0.17, "600 K": 0.71, "900 K": 1.5}, "undoped_conductivity_over_relaxation_time_by_axis_1e18_per_ohm_m_s": {"a": {"300 K": 0.2, "600 K": 0.79, "900 K": 1.6}, "c": {"300 K": null, "600 K": 0.54, "900 K": 1.2}}, "undoped_carriers_of_each_sign_per_cm3": {"300 K": 1.6e+17, "600 K": 1.1e+18, "900 K": 3.4e+18}, "fermi_level_above_the_conduction_band_bottom_eV": {"300 K": [0.13, 0.36, null, null], "600 K": [0.13, 0.34, null, null], "900 K": [0.18, 0.32, null, null]}, "conductivity_mass_in_electron_masses": {"300 K": [0.042, 0.08, null, null], "600 K": [0.053, 0.084, null, null], "900 K": [0.071, 0.09, null, null]}, "seebeck_mass_in_electron_masses": {"300 K": [0.029, 0.054, null, null], "600 K": [0.036, 0.055, null, null], "900 K": [0.047, 0.059, null, null]}, "highest_power_factor_over_relaxation_time_1e10_W_per_m_K2_s": {"300 K": 0.47, "600 K": 1.6, "900 K": 3.3}, "doping_at_that_power_factor_per_cm3": {"300 K": 2e+18, "600 K": 7e+18, "900 K": 2e+19}, "seebeck_coefficient_at_that_power_factor_microvolt_per_K": {"300 K": -71, "600 K": -77, "900 K": -78}, "with_a_coefficient_of_at_least_100_microvolt_per_K": {"highest_power_factor_over_relaxation_time_1e10_W_per_m_K2_s": {"300 K": 0.44, "600 K": 1.5, "900 K": 3.1}, "doping_at_that_power_factor_per_cm3": {"300 K": 5e+17, "600 K": 3e+18, "900 K": 9e+18}, "seebeck_coefficient_at_that_power_factor_microvolt_per_K": {"300 K": -101, "600 K": -100, "900 K": -100}}, "gap_of_these_bands_eV": 0.06}, "ground_state": {"method": "r²SCAN+rVV10", "program": "dft", "energy_above_hull_meV_per_atom": 8, "magnetic_order": "none"}, "notes_on_the_results": {"notes": ["The undoped crystal's own electrons and holes change the coefficient by 10 μV/K or more up to 10¹⁸ per cm³ at 600 K and up to 10¹⁸ at 900 K, and the second set's often at heavier doping and lower temperature too. Those values hang on the gap, and on giving electrons and holes the same relaxation time. r²SCAN usually makes a gap too narrow. HSE06 gives these bands a gap of 0.35 eV.", "The bands have a gap of 0.06 eV, against a gap of 0.16 eV without spin–orbit coupling. A narrow gap or an overlap can change much with the method, and these results with it.", "The sums count the calculated bands' states within 1.2 eV of the band edges, with BoltzTraP2's limit on the Fermi function's argument (fd._FD_XMAX) set to 60. For the second set, our script finds the mean squared velocity at each energy in bins of 0.005 meV, on up to eight randomly shifted k-meshes.", "BoltzTraP2 interpolated the bands from 331 k-points that symmetry leaves distinct, and misses further points near the edges by about 1 meV. The crystal's lattice planes lie up to 17.6 Å apart, so each k-point near a band edge was put on a line of 16 across the zone, at right angles to those planes. As a check, the sums were repeated with lines of half as many, and with a Fourier series that is smoother from one line to the next, and on a coarser mesh of the interpolated bands, each time with other random shifts. That changes the given tables of Seebeck coefficients and conductivities by 5% or less, with a coefficient's size taken as at least 86 μV/K and at most 500. Any that it changes by over 5%, or doesn't give, is null, as is an axis's coefficient wherever its conductivity is. So is any mass or power factor that rests on one, or itself changes by over 10%, or whose best doping isn't settled.", "A Seebeck coefficient is also null where the Fermi level would lie over 0.5 eV beyond the gap, which wasn't calculated.", "The highest power factor is sought among the dopings of 10¹⁷ to 10²¹ per cm³ that give the coefficient the carriers' own sign, and leave the Fermi level within 0.5 eV of the gap. At 300, 600 and 900 K its coefficient is under 100 μV/K in size, so the carriers' own conduction of heat would leave a poor thermoelectric.", "The remaining notes are on the crystal's structure and ground state.", "In r²SCAN+rVV10, a gap as narrow as this crystal's is often half the real one, or less."]}, "run_times": {"this_property": ["r²SCAN single point, 2 runs (10 atoms): 9 s (49 k-points) and 22 s (169 k-points) on 4 vCPUs (AMD EPYC).", "r²SCAN single point with band energies, 3 runs (10 atoms, 100 k-points): from 14 s (bands at 8 k-points) to 24 s (bands at 55 k-points) on 4 vCPUs (AMD EPYC), summing to 55 s.", "r²SCAN+SOC single point with band energies, 6 runs (10 atoms, 100 k-points): from 18 s (bands at 3 k-points) to 3.2 min (bands at 142 k-points) on 16 vCPUs, summing to 6.8 min.", "BoltzTraP2, band interpolation and Boltzmann transport, 4 runs (10 atoms, 24 bands): from 45 s to 62 s (both of those: 331 irreducible k-points) on 4 vCPUs (Intel Xeon), summing to 3.6 min.", "Together these used 2.2 vCPU-hours."]}}